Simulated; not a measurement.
{"formula": "PrPt", "space_group": "Pnma", "property": "relaxed structure and ground state", "method": {"name": "MS2", "program": "VASP 6.6.1", "in_general": "The crystal is relaxed with density functional theory in VASP, a plane-wave PAW code, using MS2, a meta-GGA functional, with spin. DFT starts from a learned potential's guess (PET-MAD or PET-OMat) where that lies near the starting structure, and from the starting structure too where the guess goes far. A few collinear magnetic orders are tried wherever a moment survives, and the relaxation keeps the starting symmetry unless such an order lowers it. All this is at 0 K, for perfectly ordered crystals, without zero-point energy, spin–orbit coupling, a Hubbard U or long-range dispersion forces. VASP gives the energies, forces and stresses, and our own optimiser moves the atoms and the cell, with the stress corrected for the finite cutoff. In our tests, runs on one structure settled in states up to 0.17 eV per atom apart, and volumes were up to 8% too small.", "caveats": ["Holding 4f in the core can leave false steps in formation energy against La and Lu, which keep it in the valence. We haven't measured them in MS2. A frozen 4f shell overstates the lanthanides' contraction. In our r²SCAN tests against measured cells, insulators' volumes were typically 2% too large with Pr or Nd and 1 to 2% too small with Dy to Tm, against 0.5% too large with Y, La or Lu.", "Our PAW files hold the 4f electrons of Pr in the core, as those of a trivalent ion, so its 4f moments and levels are left out unless a method treats that shell by name."]}, "notes": ["Pr is calculated as trivalent, with its 4f electrons held in the core, so their moment and levels are left out.", "Holding 4f in the core can leave false steps in formation energy against La and Lu, which keep it in the valence. We haven't measured them in MS2. A frozen 4f shell overstates the lanthanides' contraction. In our r²SCAN tests against measured cells, insulators' volumes were typically 2% too large with Pr or Nd and 1 to 2% too small with Dy to Tm, against 0.5% too large with Y, La or Lu."], "values": {"volume_Å3_per_atom": 23.78, "density_g_per_cm3": 11.73, "formation_energy_eV_per_atom": -1.04, "band_gap_eV": 0.0, "magnetic_order_without_4f_moments": "none"}, "structure": {"cell": {"a": 7.333, "b": 4.563, "c": 5.684}, "sites": [["Pr", "4c", 0.1818, 0.25, 0.1365], ["Pt", "4c", 0.0425, 0.25, 0.6485]], "relaxed_in": "MS2", "starting_structure": "a calculated one from the Materials Project", "before_relaxation": {"space_group": "Pnma", "cell": {"a": 7.418, "b": 4.619, "c": 5.744}, "sites": [["Pr", "4c", 0.1831, 0.25, 0.1381], ["Pt", "4c", 0.0444, 0.25, 0.6525]]}}, "notes_on_the_results": {"notes": ["Relaxed PrPt: space group Pnma, 8 atoms in the primitive cell, 23.78 Å³ per atom, 11.73 g/cm³", "Neighbours: Pr has 7 Pt at 2.96 to 3.10 Å and 8 Pr (4 at 3.78, 2 at 3.84 and 2 at 3.89 Å). Pt has 2 Pt at 2.91 Å and 7 Pr at 2.96 to 3.10 Å.", "Formation energy: −1.040 eV per atom, from double hcp Pr (space group P6_3/mmc) and fcc Pt (space group Fm-3m).", "Magnetism: no moments. No lower state came from starting with parallel spins. Pr's 4f moment is left out, since its 4f electrons are held in the core.", "Band gap (MS2): none, so it is a metal. The density of states at the Fermi level, averaged over about 0.1 eV, is 0.53 per eV per atom."]}, "run_times": {"this_calculation": ["VASP, MS2 single point, 3 runs (8 atoms, light settings): from 2.9 min (24 k-points, spin-polarised) to 3.8 min (120 k-points, spin-polarised) on 4 vCPUs, summing to 10 min.", "VASP, MS2 single point (8 atoms, 240 k-points): 4.8 min on 16 vCPUs (Intel Xeon).", "The learned potential PET-OMat, finite-difference Hessian to precondition DFT's relaxation, 2 runs (8 atoms): 8 to 9 s each on 4 vCPUs.", "VASP, MS2 relaxation, 2 runs (8 atoms): 9.3 min (96 k-points, 5 steps) and 10 min (240 k-points, 3 steps) on 16 vCPUs (Intel Xeon).", "VASP, MS2 single point with band energies (8 atoms, 240 k-points, bands at 138 k-points): 5.7 min on 16 vCPUs (AMD EPYC).", "Together these used 8.7 vCPU-hours."]}}